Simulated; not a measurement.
{"formula": "Sb2S3", "space_group": "C2/m", "property": "point defect", "of": {"defect": "Sn on Sb's site", "site": ["Sb", "4i", 0.1284, 0, 0.4894]}, "method": {"name": "DD-RSH-CAM supercell at one k-point, with the atoms held where r²SCAN+rVV10 left them after a search in PBEsol, and corrected for its size", "program": "VASP 6.6.1, with our DFT code for the band gap and the permittivities, and pydefect 0.10.1 for the correction", "known_error": "Seventeen donors' levels were 0.19 eV from measured ones on average, but the six deeper than 0.1 eV were 0.4 off and the worst 1.7."}, "notes": ["VASP then ran DD-RSH-CAM on four of the defect's structures and on the perfect cell, with the atoms held. Those are the states that were stable in r²SCAN or might become so, and the hybrid hasn't tested any other charge. The valence-band top is the perfect cell's highest level, moved by r²SCAN's step from its k-point to the true top, and the gap of 1.7 eV is DD-RSH-CAM's by our DFT code. These values leave out spin–orbit coupling, which narrows the ground state's gap by 0.04 eV. DD-RSH-CAM's share of exact exchange falls from 100% at short range to 12% at long range, which is the inverse of the crystal's electronic permittivity, and is half way between at 0.4 Å.", "Only the nearest neighbours are listed, so longer bonds may be left out.", "The remaining notes are on the crystal's structure and ground state.", "The gap in r²SCAN+rVV10 is typically 20 to 30% too narrow, by our tests."], "caution": "Some of these results are doubtful; see the notes after them.", "structure": {"cell": {"a": 13.762, "b": 3.805, "c": 11.176, "beta": 80.95}, "sites": [["Sb", "4i", 0.1284, 0, 0.4894], ["Sb", "4i", 0.2847, 0, 0.8319], ["S", "4i", 0.1342, 0, 1.0729], ["S", "4i", 0.2925, 0, 0.3682], ["S", "4i", 0.4263, 0, 0.6556]], "relaxed_in": "r²SCAN+rVV10", "starting_structure": "a guess, made by putting other elements into a known structure and scaling its cell"}, "values": {"host_band_gap_eV": 1.75, "stable_charges": [1, -1], "transition_levels": [{"charges": "+1/-1", "above_valence_band_eV": 0.73, "below_conduction_band_eV": 1.02}]}, "ground_state": {"method": "r²SCAN+rVV10", "program": "our DFT code", "energy_above_hull_meV_per_atom": 50, "magnetic_order": "none"}, "notes_on_the_results": {"notes": ["Charges from +1 to −1 were calculated, in a supercell of 50 atoms whose images lie 11.2 Å apart. There, at one mean-value k-point, away from Γ, VASP relaxed nine defect structures with PBEsol, and then, with r²SCAN+rVV10, the best at each charge that the defect held. A relaxation stops, often at its first step in the second functional, once it is predicted to gain under 4 meV more in the first or 8 meV in the second, and that gain is counted. One that runs out of steps may have up to 50 meV left. The size correction (after Kumagai and Oba) uses a static permittivity of 9 to 70 by axis. Of two sites it is on the one that is lowest at a charge of −1, by 0.00 eV in PBEsol. Its other charges were started only there, and on another site its levels may differ.", "As the Fermi level rises through the gap, the defect's charge goes from +1 to −1. (+1/−1) lies 0.73 eV above the valence-band top and 1.02 eV below the conduction-band bottom. It takes more than one electron at once (negative U), and there the charge 0 lies 0.18 eV higher.", "Counting from the valence-band top, the study from r²SCAN+rVV10's energies, in HSE06's gap of 1.6 eV, has (+1/−1) at 0.67 eV. That puts (+1/−1) 0.94 eV below HSE06's conduction-band bottom.", "At a charge of −1, it has 5 S at 2.59 to 2.84 Å, where Sb had 5 S at 2.44 to 2.81 Å. At a charge of +1, it has 5 S at 2.40 to 2.60 Å, where Sb had 5 S at 2.44 to 2.81 Å, and lies 0.6 Å off the site.", "The remaining notes are on the crystal's structure and ground state.", "The crystal's relaxation moved far from the starting structure.", "Started from a learned potential's guess instead, DFT relaxes the crystal into another form, with space group C2/m and 26.08 Å³ per atom, which is 12 meV per atom lower.", "The crystal lies 50 meV per atom above another structure of this formula, one from the Materials Project in space group Pnma."]}, "run_times": {"this_property": ["Our DFT code, r²SCAN DFPT permittivity and Born charges with their ground state (10 atoms, 96 k-points, further k-points of its own for the field's response): 35 s on 16 vCPUs (AMD EPYC).", "Our DFT code, RPA@r²SCAN dielectric matrix at one q-point with its ground state (10 atoms, 3 k-points, 1,206 empty bands, 150 eV screening cutoff): 23 s on 16 vCPUs (AMD EPYC).", "Our DFT code, DD-RSH-CAM single point (10 atoms, 60 k-points): 94 s on 16 vCPUs (Intel Xeon).", "Our DFT code, DD-RSH-CAM's screened stand-in single point with band energies (10 atoms, 60 k-points, bands at 3 k-points): 2.7 min on 16 vCPUs (AMD EPYC).", "Our DFT code, r²SCAN single point, 2 runs (10 atoms): 7 s (36 k-points) and 14 s (144 k-points) on 4 vCPUs (AMD EPYC).", "Our DFT code, r²SCAN single point with band energies (10 atoms, 36 k-points, bands at 98 k-points): 6 s on 16 vCPUs (AMD EPYC).", "Our DFT code, r²SCAN single point with band energies, 2 runs (10 atoms, 36 k-points): 9 s (bands at 15 k-points) and 12 s (bands at 31 k-points) on 4 vCPUs (AMD EPYC).", "Our DFT code, HSE06 single point with band energies (10 atoms, 60 k-points, bands at 3 k-points): 2.5 min on 16 vCPUs (AMD EPYC).", "Our DFT code, r²SCAN single point with band energies (10 atoms, 96 k-points, bands at 4 k-points): 12 s on 4 vCPUs (Intel Xeon).", "Our DFT code, r²SCAN DFPT Γ-point phonons, permittivity and Born charges with their ground state (10 atoms, 96 k-points, further k-points of its own for the field's response): 47 s on 16 vCPUs (AMD EPYC).", "Our DFT code, r²SCAN DFPT Γ-point phonons with their ground state (10 atoms, 405 k-points): 82 s on 16 vCPUs (AMD EPYC).", "pydefect, finite-size charge corrections, 13 runs: 2 to 3 s each on 4 vCPUs (AMD EPYC), summing to 30 s.", "Its runs, timed or not, include those on the perfect crystal, and the semilocal search for the defect's structures."]}}